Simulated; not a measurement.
{"property": "core-level binding energies and their shifts (XPS)", "surface": "Ru(0001), with a quarter layer of O in hcp hollows (2×2)", "species": "SiH3 (silyl radical), adsorbed whole. Its Si is bonded to 3 Ru of the surface; 1 of its H is bonded to 1 Ru of the surface.", "structure_from": "r²SCAN+rVV10 in our DFT code relaxed it, after a search with a learned potential. It's the lowest structure found in which the adsorbate stays whole, but the search also met a lower product of a reaction. In that functional it lies at -3.24 eV from the clean slab and the free adsorbate.", "series": ["Core levels after adsorption of SiHx on Ru(0001), with a quarter layer of O in hcp hollows (2×2), changing the number of H", "Core levels after adsorption of SiH3 on the metals, nitrides and oxides that meet in selective deposition, changing the surface", "Core levels after adsorption of SiH3 on Ru(0001), changing how the surface is ended"], "slab": "The slab was cut from the bulk crystal, with 4 atomic layers. The lowest 2 are held at the bulk's places. Here its cell has 64 Ru, 4 O, Si and 3 H in all, on 1.01 nm², which makes 0.99 of the added species per nm².", "definition": "A binding energy is the energy that takes one electron out of that atom's core shell, with the other electrons relaxed and the nuclei held, as in the main line of an X-ray photoelectron spectrum (XPS). It counts from the Fermi level. For a shift from a gas, the clean face's work function is added. A shift is this line less the other, so that a positive one is a higher binding energy. Its initial-state part is the change in the depth of the shell's Kohn–Sham level without a hole, and its final-state part is the rest, which is negative where the hole is better screened. Satellites, multiplets and vibrations are left out.", "method": "Plane-wave PAW DFT in VASP 6.6.1, in r²SCAN, RPBE and PBEsol, all on that one structure, with a cutoff of 450 eV, real-space projectors, Gaussian smearing of 0.15 eV, a shifted 3×3 mesh, and the Coulomb kernel cut off across the vacuum. The PAW files are Ru, O, Si_GW and H. Each energy is the difference of two self-consistent total energies, with and without the hole (ΔSCF). The hole is spherical and has no spin, and the rest of the core is frozen. The runs have no spin. The electron goes to the Fermi level. Our own classical correction, for a charge and its mirror image with the calculated dipole, takes out the repulsion of the hole's periodic images. Charges are Bader's, from critic2, and count the hole's own. They're only a rough guide to a shift, since a hole makes its atom's basin swell, and the border between two atoms of one element moves easily. So a species' gain of Bader electrons overstates what the hole draws from the slab, most of all where its atom is bonded to the surface. A bond here is a distance within about 0.4 Å of the sum of two covalent radii.", "scale": "The calculation gives only differences, so each functional is made to match one measured line of each element, which no shift depends on: Si 2p3/2 at 107.1 eV in SiH4 gas (our estimate from the 107.3 eV that Ozaki et al., 2016 give for Si 2p, which we take for the doublet's centre); Ru 3d5/2 at 280 eV from the Fermi level in ruthenium (as given by the X-Ray Data Booklet).", "known_errors": "Our lab check was on faces of metals, clean and with atoms or small molecules. r²SCAN missed 19 measured shifts of the substrate's own top atoms by 0.07 eV on average, or 20% of their mean size (RPBE by 0.06 eV and PBEsol by 0.06 eV), and by 0.1 at most, and had the right sign in 15 of the 15 of 0.2 eV or more. It missed 34 binding energies by 0.20 eV on average, or 0.05% (RPBE by 0.26 eV and PBEsol by 0.27 eV), and by 0.7 at most. In a change of those from one species or surface to another it missed by 0.29 eV, or 23% of the changes' mean size. That met our own marks. It had no case like this one, with such a species on this sort of substrate, so these values' errors may be larger. On the molecules by which we chose the PAW files, r²SCAN's shifts differed on average from those of all-electron PySCF, whose whole core relaxes, by 0.18 eV for Si (7%; 6 molecules; 0.11 eV in the final-state part alone) and 0.34 eV for Ru (5%; 3 molecules; 0.07 eV in the final-state part alone). In tests on Al, Cu or Ru, a line moved by 0.02 eV on average and 0.07 at most with the holes twice as far apart, at the same coverage (6 holes, in PBEsol); by 0.01 eV on average and 0.02 at most with a finer k-mesh (6 holes, in PBEsol); by 0.04 eV on average and 0.14 at most with a cutoff of 600 eV and exact projectors (6 holes, in r²SCAN). At the top of a tall species the holes' distance moved one by 0.11 eV. No thicker slab of a metal was tested. No shift of a surface species from a free molecule was checked against measurements, and such a one also has the error of the face's vacuum level. The lines are for this coverage, and include the field of the species in the other cells. In three PBEsol tests outside metals, a quarter of the coverage moved a line by 0.14 to 0.37 eV, or 14 to 27% of the species' change to the vacuum level. A line also depends on its structure: bonds 0.02 Å shorter moved one molecule's Hf 4f by 0.22 eV.", "substrate": {"about": "Its own lines are of a hole in a supercell of 96 atoms of the bulk crystal, at the slab's calculated lattice. The scales' crystals have lattices of their own, so even a pure metal's line can differ a little from the one that sets its scale.", "binding_energy_eV": {"Ru 3d5/2": {"r²SCAN": 279.99, "RPBE": 280.0, "PBEsol": 279.99}}, "clean_face's_work_function_eV": {"r²SCAN": 5.21, "RPBE": 5.02, "PBEsol": 5.3}, "work_function_with_the_species_in_r²SCAN_eV": 5.13}, "lines": [{"line": "Si 2p3/2", "atom": "Si1", "which_is": "Si in SiH3, bonded to 3 H, and to 3 Ru of the surface", "atoms_like_it_with_itself": 1, "bond_lengths_ang": {"H": [1.49, 1.49, 1.71], "surface Ru": [2.45, 2.46, 2.72]}, "height_over_the_clean_face's_outermost_heavy_atom_ang": 0.9, "binding_energy_eV": {"r²SCAN": 99.4, "RPBE": 99.47, "PBEsol": 99.47}, "shifts": [{"from": "free SiH4's Si bonded to 4 H", "eV": {"r²SCAN": -2.49, "RPBE": -2.61, "PBEsol": -2.32}, "initial-state_part_in_r²SCAN_eV": 1.07, "final-state_part_in_r²SCAN_eV": -3.56}], "in_r²SCAN": {"bader_charge_without_and_with_the_hole_e": [1.9, 0.88], "species'_gain_of_bader_electrons_with_the_hole": 1.11, "correction_for_the_hole's_images_already_included_eV": -0.01}}, {"line": "Ru 3d5/2", "atom": "Ru2", "which_is": "surface Ru bonded to H and 9 Ru, and to Si of the species", "atoms_like_it_with_itself": 1, "bond_lengths_ang": {"H": [1.72], "Ru": "2.61 to 2.75", "species Si": [2.46]}, "height_over_the_clean_face's_outermost_heavy_atom_ang": -1.1, "binding_energy_eV": {"r²SCAN": 279.66, "RPBE": 279.69, "PBEsol": 279.67}, "shifts": [{"from": "the substrate's own line", "eV": {"r²SCAN": -0.33, "RPBE": -0.31, "PBEsol": -0.32}, "initial-state_part_in_r²SCAN_eV": -0.39, "final-state_part_in_r²SCAN_eV": 0.06}], "in_r²SCAN": {"bader_charge_without_and_with_the_hole_e": [-0.07, -0.35], "correction_for_the_hole's_images_already_included_eV": 0.0}}, {"line": "Ru 3d5/2", "atom": "Ru3", "which_is": "surface Ru bonded to O and 9 Ru, and to Si of the species", "atoms_like_it_with_itself": 2, "bond_lengths_ang": {"O": [2.05], "Ru": "2.57 to 2.85", "species Si": [2.45]}, "height_over_the_clean_face's_outermost_heavy_atom_ang": -1.0, "binding_energy_eV": {"r²SCAN": 279.97, "RPBE": 279.96, "PBEsol": 279.94}, "shifts": [{"from": "the substrate's own line", "eV": {"r²SCAN": -0.03, "RPBE": -0.04, "PBEsol": -0.05}, "initial-state_part_in_r²SCAN_eV": -0.02, "final-state_part_in_r²SCAN_eV": -0.01}], "in_r²SCAN": {"bader_charge_without_and_with_the_hole_e": [0.03, -0.26], "range_of_the_like_atoms'_initial-state_shifts_from_this_one_eV": [0.0, 0.12], "correction_for_the_hole's_images_already_included_eV": 0.0}}], "agreement_of_the_functionals": {"shifts_whose_sign_they_agree_on": 2, "shifts_whose_sign_they_disagree_on": 0, "other_shifts_within_0.1_eV_of_zero_in_one_or_more": 1, "their_mean_span": "0.11 eV, or 12% of the shifts' mean size"}, "clean_face's_top_atoms'_binding_energies_in_r²SCAN_eV": ["Ru bonded to O and 9 Ru, 1.1 Å deep: 280.10", "Ru bonded to 9 Ru, 1.2 Å deep: 279.49", "Ru bonded to 12 Ru, 3.2 Å deep: 280.20"], "structure": {"about": "In Å, with z along the outward normal. The atoms with lines are numbered, and the rest of the species and the slab's nearest atoms follow.", "cell_ang": [[10.788, 0.0, 0.0], [-5.394, 9.343, 0.0], [0.0, 0.0, 20.0]], "atoms": ["Si1 0.00 0.00 0.00", "Ru2 -0.21 1.38 -2.03", "Ru3 1.10 -1.02 -1.93", "H -0.37 1.63 -0.33", "H -1.20 -0.41 0.78", "H 1.07 0.22 1.01", "O 2.64 -0.19 -0.88", "O -2.98 -0.19 -0.90", "Ru -0.20 -3.24 -2.03", "Ru -1.57 2.15 -4.12", "Ru -1.51 -1.04 -2.00", "Ru 1.18 2.14 -4.11", "Ru -0.18 -0.24 -4.11", "Ru 1.13 -2.52 -4.14", "Ru -1.63 3.66 -2.02", "Ru 2.49 -3.30 -2.13", "Ru 1.23 3.65 -2.02", "Ru -2.91 1.45 -2.03", "Ru 2.52 1.45 -2.03", "Ru 2.50 -0.21 -4.18", "Ru 3.94 -1.04 -2.05", "O -0.19 4.48 -0.89"]}, "run_times": ["the ground state of a slab in VASP, in PBEsol and then RPBE and then r²SCAN (72 atoms): 912 s on 16 vCPUs (AMD EPYC).", "a core hole of a slab in VASP, in PBEsol and then RPBE and then r²SCAN, 3 runs (72 atoms): 1,602 to 2,273 s each on 16 vCPUs (AMD EPYC)."]}